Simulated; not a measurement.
{"formula": "Tl2AgCuCl5", "space_group": "Cmc2_1", "property": "electric field gradients and quadrupole couplings", "method": {"name": "r²SCAN+U+rVV10 (U = 3 eV on Cu)", "program": "dft", "known_error": "In our tests on 74 crystals, none a known magnet or with a U, 83 quadrupole couplings lay typically 10% from the measured ones, but small ones can be far off, and in four salts with nearly degenerate d orbitals Fe's Mössbauer splittings were mostly 1.6 to 3 times too large."}, "notes": ["The gradients are for atoms at rest. Vzz is the tensor's principal value of largest size. A coupling is the size of eQVzz/h, for the isotope's tabulated quadrupole moment Q (Stone, IAEA, INDC(NDS)-0833, 2021). A site's number counts its element's sites in the structure's order.", "Spin–orbit coupling is left out, which can move the gradients at and beside Tl. In our tests it moved some heavy elements' by next to nothing, and Bi's in Bi₂Se₃ by over half.", "We haven't compared a gradient at Tl1 and Tl2 with measurement, so the known error doesn't cover it.", "The gradients are those of the magnetic state, whose order, uneven filling of the orbitals or slight distortion can give a site a gradient or an asymmetry that the structure's symmetry forbids. Where it makes a site's atoms differ, the largest is given. An NQR line leaves out the hyperfine field of that order, which would split it.", "The remaining notes are on the crystal's structure and ground state.", "r²SCAN+U+rVV10 can choose the wrong magnetic order, or give one to a crystal that really has none."], "caution": "Some of these results are doubtful; see the notes after them.", "values": {"sites": {"Tl1": {"Vzz_1e21_V_per_m2": 4.16, "asymmetry": 0.94}, "Tl2": {"Vzz_1e21_V_per_m2": 4.2, "asymmetry": 0.89}, "Ag": {"Vzz_1e21_V_per_m2": 2.9, "asymmetry": 0.43}, "Cu": {"Vzz_1e21_V_per_m2": -6.2, "asymmetry": 0.43, "Vzz_axis": "at 70° to its shortest bond (to Cl)", "isotope": "63Cu", "quadrupole_coupling_size_MHz": 33.0, "highest_NQR_line_MHz": 17.0}, "Cl1": {"Vzz_1e21_V_per_m2": -8.69, "asymmetry": 0.66, "isotope": "35Cl", "quadrupole_coupling_size_MHz": 17.2, "highest_NQR_line_MHz": 9.19}, "Cl2": {"Vzz_1e21_V_per_m2": -7.69, "asymmetry": 0.39, "isotope": "35Cl", "quadrupole_coupling_size_MHz": 15.2, "highest_NQR_line_MHz": 7.79}, "Cl3": {"Vzz_1e21_V_per_m2": 1.74, "asymmetry": 0.45, "isotope": "35Cl", "quadrupole_coupling_size_MHz": 3.44, "highest_NQR_line_MHz": 1.78}, "Cl4": {"Vzz_1e21_V_per_m2": 4.09, "asymmetry": 0.28, "isotope": "35Cl", "quadrupole_coupling_size_MHz": 8.08, "highest_NQR_line_MHz": 4.09}, "Cl5": {"Vzz_1e21_V_per_m2": 6.17, "asymmetry": 0.72, "isotope": "35Cl", "quadrupole_coupling_size_MHz": 12.2, "highest_NQR_line_MHz": 6.59}}}, "structure": {"cell": {"a": 3.991, "b": 18.026, "c": 12.272}, "sites": [["Tl", "4a", 0, 0.118, 0], ["Tl", "4a", 0, 0.1333, 0.3732], ["Ag", "4a", 0, 0.209, 0.6718], ["Cu", "4a", 0, 0.4476, 0.2483], ["Cl", "4a", 0, 0.0396, 0.6655], ["Cl", "4a", 0, 0.2944, 0.0319], ["Cl", "4a", 0, 0.3165, 0.3121], ["Cl", "4a", 0, 0.3576, 0.6841], ["Cl", "4a", 0, 0.5051, 0.4129]], "relaxed_in": "r²SCAN+U+rVV10 (U = 3 eV on Cu)", "starting_structure": "a calculated one from the Alexandria database"}, "ground_state": {"method": "r²SCAN+U+rVV10", "program": "dft", "energy_above_hull_meV_per_atom": 45, "magnetic_order": "antiferromagnetic", "kind_of_order_is_decided_in_this_method": false}, "notes_on_the_results": {"notes": ["By Löwdin's projections, Cu's d orbitals hold 9.68 electrons, and dxy + dx²−y² − (dxz + dyz)/2 − dz² is −0.25, with z along the axis of Vzz. These counts move charge from anions to cations, so they compare only between sites with like neighbours, and to about 0.03 electron. A positive imbalance makes Vzz more positive, but uneven p orbitals, which aren't counted, often outweigh it.", "At Tl1, Tl2, Ag, Cl1, Cl2, Cl3, Cl4 and Cl5, a coarser mesh of k-points may change the gradient by up to a quarter, or by 0.04 × 10²¹ V/m² where it is small.", "Where the asymmetry is near 1, Vzz's sign and axis say little.", "The remaining notes are on the crystal's structure and ground state.", "The crystal's relaxation moved far from the starting structure.", "The magnetic order is undecided, since the lowest states are too close to rank with confidence.", "The electrons with a U may settle in several states, and this is the lowest that a search found in this cell.", "The crystal comes out as a metal with its U, which suits insulators: a U favours moments, and an order of charges or orbitals that would open a gap can be missed."]}, "run_times": {"this_property": ["r²SCAN+U+rVV10 single point with electric field gradients, 2 runs (18 atoms, spin-polarised): 5.1 min (240 k-points) and 9.8 min (540 k-points) on 16 vCPUs (Intel Xeon).", "r²SCAN+U+rVV10 single point (18 atoms, 240 k-points, spin-polarised): 5.3 min on 16 vCPUs (Intel Xeon).", "Together these used 5.4 vCPU-hours."]}}